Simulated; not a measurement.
{"formula": "RbSmO2", "space_group": "R-3m", "property": "effective masses", "method": {"name": "r²SCAN without spin–orbit coupling or phonons, as the bare bands' conductivity masses, averaged over each edge's carriers at 300 K", "program": "Our DFT code and BoltzTraP2 26.3.1", "known_error": "We have no test with 4f electrons in the core, and in our tests against HSE06 with spin–orbit coupling, r²SCAN's mean masses were 8% off for the electrons of 12 semiconductors and 13% off for the holes of nine, which were mostly too light."}, "notes": ["A carrier's mass is the harmonic mean over directions.", "The distance to the next band is the least at one k-point, among the states within 0.1 eV of the edge.", "Real 4f levels, which are left out, can lie within the gap, and then take the place of a band edge.", "Coordinates of k are in the reciprocal axes of the conventional cell.", "The remaining notes are on the crystal's structure and ground state.", "Sm is calculated as trivalent, with its 4f electrons held in the core, so their moment and levels are left out. Its PAW file is pslibrary's, regenerated with an added f projector that was set by agreement with VASP.", "The gap in r²SCAN is usually too narrow, but the 4f levels that are left out, above all Pr's and Tb's, can really lie inside a wide gap, and make the real one narrower still."], "structure": {"cell": {"a": 3.582, "c": 19.619}, "sites": [["Rb", "3a", 0, 0, 0], ["Sm", "3b", 0, 0, 0.5], ["O", "6c", 0, 0, 0.2267]], "relaxed_in": "r²SCAN", "starting_structure": "a measured one from the Crystallography Open Database"}, "values": {"electron_mass_mₑ": 0.6, "electron_masses_by_direction_mₑ": {"in the ab plane": 0.59, "along c": 0.62}, "electron_density_of_states_mass_mₑ": 1.3, "effective_density_of_conduction_states_at_300_K_per_cm3": 3.9e+19, "conduction_bottom_at": "zone-boundary point k = (0, 0.5, 1)", "distance_to_the_next_conduction_band_eV": 2.35, "hole_mass_mₑ": 2.4, "hole_masses_by_direction_mₑ": {"in the ab plane": 2.0, "along c": 3.9}, "hole_density_of_states_mass_mₑ": 7.6, "effective_density_of_valence_states_at_300_K_per_cm3": 5.3e+20, "valence_top_at": "Γ", "distance_to_the_next_valence_band_eV": 0.0}, "ground_state": {"method": "r²SCAN", "program": "our DFT code", "energy_above_hull_meV_per_atom": 0, "magnetic_order_without_4f_moments": "none"}, "notes_on_the_results": {"notes": ["Two bands meet at the valence top."]}, "run_times": {"this_property": ["Our DFT code, r²SCAN single point with band energies, 5 runs (4 atoms, 196 k-points): from 7 s (bands at 98 k-points) to 10 s (bands at 320 k-points) on 4 vCPUs (AMD EPYC), summing to 42 s.", "BoltzTraP2, band interpolation and Boltzmann transport (4 atoms, 4 bands, 607 irreducible k-points): 11 s on 4 vCPUs (Intel Xeon).", "Together these used 3.5 vCPU-minutes."]}}